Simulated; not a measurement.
{"formula": "Cs3Y2USe6", "space_group": "C2/m", "property": "effective masses", "method": {"name": "r²SCAN+rVV10 without spin–orbit coupling or phonons, as the bare bands' conductivity masses, averaged over each edge's carriers at 300 K", "program": "The DFT code and BoltzTraP2 26.3.1", "known_error": "We have no test on magnets or on bands as narrow as its holes', whose masses depend strongly on the functional, and whose real carriers often hop as small polarons."}, "notes": ["A carrier's mass is the harmonic mean over directions.", "The distance to the next band is the least at one k-point, among the states within 0.1 eV of the edge.", "The masses are averaged over magnetic domains.", "The moments are held in their order, which a real crystal may have lost at 300 K. Another order, even of nearly the same energy, can halve or double a heavy mass.", "Values are capped at 50 mₑ. A heavier mass is only rough, and the interpolation's noise can make it far too light.", "In reality an actinide's 5f bands are much changed by spin–orbit coupling and by correlation, which are left out, so the figures for any edge that is made of them are only a rough guide.", "The remaining notes are on the crystal's structure and ground state.", "A partly filled 5f shell has several states in r²SCAN, and a calculation can end in one that is up to 0.1 eV per atom above the lowest, with another gap and another ranking of the magnetic orders.", "The ground state's moments on uranium are the spins alone, without the orbital moments that spin–orbit coupling brings. The real moments on uranium, and their order, may be quite different, or they may vanish.", "r²SCAN puts the filled 5f levels of uranium too high and the empty ones too low, so the real gap may be much wider than r²SCAN's.", "The ground state's band edges weren't searched for again with spin–orbit coupling, so its gap with that may be too wide. The ground state's two gaps alone don't show whether spin–orbit coupling has inverted the bands.", "With spin–orbit coupling a gap in r²SCAN+rVV10 is usually too narrow, unless the bands are inverted, so it needn't be nearer the real one than the gap without.", "r²SCAN+rVV10 can choose the wrong magnetic order, or give one to a crystal that really has none."], "caution": "Some of these results are doubtful; see the notes after them.", "values": {"electron_mass_mₑ": 0.5, "electron_masses_by_direction_mₑ": {"along b": 0.46, "at 8° from the normal to the bc plane": 0.47, "at 8° from c": 0.59}, "electron_density_of_states_mass_mₑ": 0.88, "effective_density_of_conduction_states_at_300_K_per_cm3": 2.1e+19, "distance_to_the_next_conduction_band_of_its_spin_eV": 0.01, "hole_mass_mₑ": 23, "hole_masses_by_direction_mₑ": {"along b": 12, "along a": 24, "normal to the ab plane": "over 50"}, "hole_density_of_states_mass_mₑ": 12, "effective_density_of_valence_states_at_300_K_per_cm3": 1.1e+21, "distance_to_the_next_valence_band_of_its_spin_eV": 0.0}, "structure": {"cell": {"a": 7.387, "b": 12.794, "c": 8.676, "beta": 106.49}, "sites": [["Cs", "2a", 0, 0, 0], ["Cs", "4g", 0, 0.3345, 0], ["Y", "4h", 0, 0.1668, 0.5], ["U", "2d", 0, 0.5, 0.5], ["Se", "4i", 0.2221, 0, 0.6879], ["Se", "8j", 0.2332, 0.3297, 0.6886]], "relaxed_in": "r²SCAN+rVV10", "starting_structure": "a calculated one from the Alexandria database"}, "ground_state": {"method": "r²SCAN+rVV10", "program": "dft", "energy_above_hull_meV_per_atom": 3, "magnetic_order": "antiferromagnetic"}, "notes_on_the_results": {"notes": ["Spin–orbit coupling, which is left out, takes much of r²SCAN+rVV10's gap, so the real masses may be far from these, and even several times lighter.", "Holes: 11.5 mₑ along b, 23.6 along a and 260 normal to the ab plane, with a harmonic mean of 22.5. Their density-of-states mass, with all bands and valleys, is 12.5 mₑ. At the edge's own wavevector, the next band of its spin lies 0.06 eV lower. Among the states within 0.1 eV of the edge, that vertical distance falls to zero.", "The gap of these bands, 0.23 eV, is well under HSE06's, 1.22, so their edges may be other states than the real ones, or have other shapes.", "The magnetic cell is twice as large as the crystal's primitive cell. That folds the bands, so the next band can be the same one, brought from another wavevector."]}, "run_times": {"this_property": ["r²SCAN+rVV10 single point with band energies, 6 runs (24 atoms, 60 k-points, spin-polarised): from 3.1 min (bands at 69 k-points) to 6.0 min (bands at 320 k-points) on 16 vCPUs (Intel Xeon), summing to 29 min.", "BoltzTraP2, band interpolation and Boltzmann transport (24 atoms, 12 bands, 631 irreducible k-points): 19 s on 4 vCPUs (AMD EPYC).", "Together these used 7.7 vCPU-hours."]}}